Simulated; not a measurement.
{"formula": "Tl2B2S5", "space_group": "Cmcm", "property": "refractive index and optical absorption", "method": {"name": "r²SCAN+rVV10 by independent particles, moved to HSE06's gap, without excitons, local fields, phonons or spin–orbit coupling", "program": "dft", "known_error": "In our tests on 54 crystals with direct gaps over 1.2 eV, it missed the refractive index measured below the gap by 3% on average, while Abbe numbers were about a quarter too high, and absorption near the edge was often only half the measured."}, "notes": ["Local fields, which are strong in a molecule or a molecular ion, would lower the index most along its bonds, and can halve the birefringence. If p, d or f levels of Tl form a band edge, spin–orbit coupling mixes them, which can brighten a weak or forbidden transition, though not one that parity forbids, and can shrink the spread between polarisations.", "The onsets share the error of HSE06's gap. In our tests on 56 compounds of Tl, Pb or Bi, HSE06 without spin–orbit coupling missed the measured gap by 0.5 eV on average, and was usually too wide.", "Coordinates of k are in the reciprocal axes of the conventional cell.", "The remaining notes are on the crystal's structure and ground state.", "The gap in r²SCAN+rVV10 is typically 20 to 30% too narrow, by our tests.", "With spin–orbit coupling a gap in r²SCAN+rVV10 is usually too narrow, so it needn't be nearer the real one than the gap without."], "caution": "Some of these results are doubtful; see the notes after them.", "structure": {"cell": {"a": 14.751, "b": 7.614, "c": 7.568}, "sites": [["Tl", "8e", 0.1588, 0, 0], ["B", "8g", 0.0966, 0.4033, 0.25], ["S", "4c", 0, 0.2539, 0.25], ["S", "8g", 0.0708, 0.6364, 0.25], ["S", "8g", 0.2094, 0.3213, 0.25]], "relaxed_in": "r²SCAN+rVV10", "starting_structure": "a guess, made by putting other elements into another crystal's structure, and relaxing or resizing it with learned potentials"}, "values": {"refractive_index_at_long_wavelengths": 2.4, "electronic_permittivity": 5.77, "refractive_index_at_589_nm": 2.57, "refractive_index_at_589_nm_by_polarisation": {"along a": 2.74, "along b": 2.62, "along c": 2.33}, "birefringence_at_long_wavelengths": 0.364, "birefringence_at_589_nm": 0.413, "abbe_number": 10, "onset_of_direct_absorption_at_1_per_μm_eV": 3.02, "onset_above_band_gap_eV": 0.14, "onset_of_direct_absorption_at_10_per_μm_eV": 3.38, "direct_absorption_at_589_nm_per_μm": 0, "efficiency_of_an_ideal_solar_cell_0.5_μm_thick_by_direct_absorption_percent": 4.3}, "ground_state": {"method": "r²SCAN+rVV10", "program": "dft", "energy_above_hull_meV_per_atom": 8, "magnetic_order": "none"}, "notes_on_the_results": {"notes": ["Every transition is moved up by 0.57 eV, which makes the least direct gap 2.95 eV, as in HSE06. The band gap in HSE06 is 2.88 eV, and without phonons nothing is absorbed between the two.", "The transition across r²SCAN+rVV10's least direct gap, at a point near k = (1, 0.31, 0), is weak: its Kane energy 2|p|²/m is 0.47 eV, as a mean over polarisations (0.00 along a, 0.00 along b and 1.4 along c). The first transition at that point whose mean Kane energy is 1 eV or more lies 0.84 eV higher.", "Some polarisation reaches 1 per μm at 2.95 eV, and at 3.33 eV all of them do, a spread of 0.37 eV. By axis, it is first reached at 3.33 eV along a, 3.14 eV along b and 2.95 eV along c.", "Up to 10 eV, the mean ε₂, smoothed by 0.1 eV, has peaks of 9.1 at 4.6 eV and 7.4 at 6.3 eV.", "Sunlight (AM1.5G) offers 2.6 mA/cm² above the band gap of 2.88 eV, of which a film 500 nm thick on a mirror, with no reflection at its front, absorbs 1.8 by direct transitions. With only the radiative loss of a perfect absorber with that gap, a film's efficiency would be 4.3%.", "Spin–orbit coupling, which is left out, narrows the least direct gap by 0.17 eV, and may move the onsets by as much."]}, "run_times": {"this_property": ["HSE06 single point with band energies (18 atoms, 3×3×3 k-mesh, bands at 5 k-points): 29 s on 16 vCPUs (Intel Xeon).", "r²SCAN+rVV10 single point with independent-particle optics (18 atoms, 36 k-points, 141 bands, k·p interpolation between the k-points): 58 s on 4 vCPUs (Intel Xeon).", "r²SCAN+rVV10 single point with independent-particle optics (18 atoms, 36 k-points, 1 k-point for the optics, 31 empty bands): 32 s on 4 vCPUs (Intel Xeon).", "Together these used 14 vCPU-minutes."]}}